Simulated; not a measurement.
{"formula": "Nb5Ni4P4", "space_group": "I4/m", "property": "relaxed structure and formation energy", "method": {"name": "r²SCAN", "program": "dft", "known_error": "On compounds other than oxides and halides in our tests, it missed measured formation enthalpies by 0.06 eV per atom and volumes by 1.6% on average. Its competing phases and elements may have used any of our builds. Put on one zero, their energies agreed within 0.13 meV per atom in nine of ten, but about one magnetic run in fifty ended in another state."}, "notes": ["A learned potential took the relaxation's first steps, and DFT finished it. No distortion of lower symmetry was looked for, except any that an order of spins or orbitals brings, so the crystal may be unstable against one.", "The hull is built from a list of measured and predicted phases of these elements, in the same method. Most of those were relaxed by a learned potential and then loosely by DFT, which in a few left the potential's cell as it was.", "In our tests the cohesive energies of 22 transition metals missed by 0.4 eV per atom on average, and a compound carries its elements' errors in proportion.", "The states at the Fermi level are averaged over about 0.1 eV.", "A label such as Nb1 counts that element's sites, in the structure's order.", "The formation energy is relative to bcc Nb, ferromagnetic fcc Ni and black P (measured enthalpies usually start from red P or else from white P, which lies higher).", "Our list of phases has no other structure of this formula, so none was compared."], "structure": {"cell": {"a": 9.93, "c": 3.511}, "sites": [["Nb", "2a", 0, 0, 0], ["Nb", "8h", 0.3054, 0.3689, 0], ["Ni", "8h", 0.1097, 0.5845, 0], ["P", "8h", 0.0551, 0.2607, 0]], "relaxed_in": "r²SCAN", "before_relaxation": {"source": "a calculated one from the Materials Project", "space_group": "I4/m", "cell": {"a": 9.959, "c": 3.519}, "sites": [["Nb", "2a", 0, 0, 0], ["Nb", "8h", 0.3054, 0.3688, 0], ["Ni", "8h", 0.1096, 0.5838, 0], ["P", "8h", 0.0547, 0.2616, 0]]}}, "values": {"formation_energy_eV_per_atom": -0.927, "energy_above_hull_meV_per_atom": 0, "cohesive_energy_eV_per_atom": 5.87, "band_gap_eV": 0.0, "states_at_fermi_level_per_eV_per_atom": 0.41, "unenhanced_sommerfeld_coefficient_mJ_per_K2_per_mol_of_atoms": 0.98, "density_g_per_cm3": 7.9, "volume_Å3_per_atom": 13.32, "magnetic_order": "none", "dimensions_of_bonding": 3, "is_polar": false, "nearest_neighbours_Å": {"Ni–P": 2.2, "Nb–P": 2.58}, "neighbours": {"Nb1": "4 P at 2.65 Å and 10 Nb (8 at 2.92 and 2 at 3.51 Å)", "Nb2": "5 P (2 at 2.58, 2 at 2.63 and 1 at 2.71 Å), 4 Ni (1 at 2.80, 2 at 2.82 and 1 at 2.89 Å) and 8 Nb at 2.92 to 3.51 Å", "Ni": "3 P (2 at 2.20 and 1 at 2.25 Å), 5 Ni (4 at 2.62 and 1 at 2.75 Å) and 4 Nb (1 at 2.80, 2 at 2.82 and 1 at 2.89 Å)", "P": "3 Ni (2 at 2.20 and 1 at 2.25 Å) and 6 Nb at 2.58 to 2.71 Å"}, "lowest_mixture_of_other_formulas": [{"formula": "NbNiP", "space_group": "Pnma", "share_of_atoms": 0.692, "formation_energy_eV_per_atom": -0.912, "structure_is_from": "the Materials Project"}, {"formula": "Nb2NiP", "space_group": "P2_1/m", "share_of_atoms": 0.308, "formation_energy_eV_per_atom": -0.799, "structure_is_from": "Alexandria"}], "energy_above_that_mixture_meV_per_atom": -49}, "notes_on_the_results": {"notes": ["Through its 4 P, Nb1 shares edges with 8 Nb, and corners with 4 Nb (Nb–P–Nb 125°) and 12 Ni. Through its 5 P, Nb2 shares edges with 8 Nb and 4 Ni, and corners with 9 Nb (Nb–P–Nb 125 to 138°) and 7 Ni. Through its 3 P, Ni shares edges with 4 Nb, and corners with 10 Nb and 6 Ni (Ni–P–Ni 72 to 106°).", "The relaxed crystal is itself among the listed phases, one from the Materials Project, and the Materials Project or the COD lists a sample in its space group.", "No lower state came from starting with parallel or opposed spins."]}, "run_times": {"relaxation_and_ground_state": ["r²SCAN single point, 6 runs (13 atoms): from 8 s (180 k-points, light settings) to 17 s (180 k-points, spin-polarised, light settings) on 4 vCPUs (AMD EPYC), summing to 72 s.", "r²SCAN single point, 6 runs: from 9 s (13 atoms, 180 k-points, spin-polarised, light settings) to 55 s (26 atoms, 96 k-points, spin-polarised, light settings) on 16 vCPUs (AMD EPYC), summing to 1.9 min.", "r²SCAN relaxation (13 atoms, 324 k-points, 5 steps): 15 s on 16 vCPUs (AMD EPYC).", "r²SCAN single point with band energies (13 atoms, 324 k-points, bands at 180 k-points): 10 s on 16 vCPUs (AMD EPYC).", "Together these used 42 vCPU-minutes."]}}